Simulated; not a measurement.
{"formula": "Y4AlSe3", "space_group": "Cmmm", "property": "Bader charges", "method": {"name": "r²SCAN+rVV10, with Bader's analysis of the density", "program": "our DFT code", "known_error": "In our tests on over 100 crystals, our DFT code's and VASP's mean charges of an element differed by 0.01 e in the median, and by about 0.3 e at most, in perchlorates, where our DFT code's match a calculation with all the electrons."}, "notes": ["Sites are numbered by element in the order of the structure's list, and are given only where an element's atoms differ by 0.05 e or more.", "A Bader charge is not an oxidation state: in a salt it's usually smaller, and in an alloy it also counts how the atoms share the space.", "Our own script averages the atoms' charges, and gives any maximum of the density on a bond between two like atoms of a non-metal or metalloid to those atoms.", "Electrons between the atoms, as in an electride, count as an atom's unless the density has a maximum there."], "caution": "The crystal's structure or ground state is in some doubt; see the notes after the results.", "structure": {"cell": {"a": 8.434, "b": 11.699, "c": 3.996}, "sites": [["Y", "4g", 0.2506, 0, 0], ["Y", "4j", 0, 0.2547, 0.5], ["Al", "2c", 0.5, 0, 0.5], ["Se", "2d", 0, 0, 0.5], ["Se", "4e", 0.25, 0.25, 0]], "relaxed_in": "r²SCAN+rVV10", "starting_structure": "a calculated one from the Alexandria database"}, "values": {"mean_charges_e": {"Y": 1.64, "Al": -1.86, "Se": -1.56}, "charges_of_unlike_sites_e": {"Y1": 1.6, "Y2": 1.67}, "mean_basin_volumes_Å3": {"Y": 16.7, "Al": 34.3, "Se": 32.0}}, "ground_state": {"method": "r²SCAN+rVV10", "program": "our DFT code", "energy_above_hull_meV_per_atom": 40, "magnetic_order": "none"}, "notes_on_the_results": {"notes": ["The remaining notes are on the crystal's structure and ground state.", "Another structure of this formula, one from OQMD in space group Pm-3m, lies 22 meV per atom below the crystal."]}, "run_times": {"this_property": ["Our DFT code, r²SCAN+rVV10 single point with Bader charges (8 atoms, 432 k-points): 50 s on 4 vCPUs (Intel Xeon)."]}}